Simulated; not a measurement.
{"film": "Rh", "face": "Rh(100)", "precursor": "Rh(C2H4)2Cp", "co_reactants": ["H2O"], "abbreviations": {"CpH": "cyclopentadiene, C5H6", "Cp": "cyclopentadienyl, C5H5"}, "about": "A calculated cycle of thermal atomic layer deposition (ALD), in growth on one face of the film itself, so it says nothing of nucleation on another material. Its values are calculated, and use a measurement only where they say so. The precursor and the process may never have been tried, and volatility wasn't calculated. * marks an adsorbed species, (g) a gas and (s) a solid. Formulas show which atoms are joined, and no multiple bonds.", "caveat": "In rev-vdW-DF2's tests of this slab with Cl, CO and an adatom, a finer k-mesh than the energies' moved an energy of adsorption by up to 0.01 eV (0.6%), a wider cell (where the site was the same) by 0.007 eV (0.4%), and more held layers by 0.02 eV (1.1%), where the percentages are of those energies' mean size.", "series": ["Thermal ALD on Rh(100) with H2O, in which the metal's precursor changes", "Thermal ALD on Rh(100) from Rh(C2H4)2Cp, in which the co-reactant changes", "Thermal ALD from Rh(C2H4)2Cp and H2O, in which the film or its face changes"], "conditions": "Rh(C2H4)2Cp at 10 Pa for 2 s, then H2O at 100 Pa for 10 s, each followed by 5 s in vacuum.", "method": {"slab": "The slab was cut from the crystal at rev-vdW-DF2's lattice (a = 3.811 Å), and is 7.6 Å thick, with its lowest 60% of atoms held. In rev-vdW-DF2 its surface energy is 14% above that of the lowest face that was tried, (111).", "dft": "Plane-wave PAW DFT in our DFT code. Each adsorbed fragment and each step was calculated alone on a slab about 11 to 14 Å wide. Learned potentials proposed poses and paths, and rev-vdW-DF2 gave the structures and the adsorbates' harmonic vibrations. r²SCAN+rVV10, optB88-vdW and RPBE are single points on those. optB88-vdW is close kin to rev-vdW-DF2, so their agreement shows little. RPBE has no dispersion, and can leave a molecule unbound on those structures, which acts as a false barrier to its landing, so its kinetics means little for bulky precursors.", "network": "The steps were listed by rule: the loss of each ligand, the scissions of small fragments, chosen transfers of H and of ligands, and the ways to volatile products. A step outside that list may be faster. A metal complex or silane that any of our cycles doses is taken only in the pose in which it lands, even where a step makes it on the face. Some have a form that is lower by 0.2 to about 2 eV, so such a step can be far too slow. A larger ligand breaks down only by the one or two routes that a rough search with the learned potential PET-MAD found easiest, and takes H in one order. That choice matters: for one Ru precursor, adding other cycles' carbon fragments cut the growth 7 to 600 times, and the precursor's own deposition thousands of times.", "rates": "Harmonic transition-state theory, on the adsorbates' own modes less a saddle's lowest, with those under 50 cm⁻¹ raised to that, and ideal gases with their full entropy. There's no tunnelling, and equivalent paths count once. Diffusion and a molecule's landing in its adsorbed state are assumed to have no barrier. An atom joins or leaves a solid, with no barrier, as a bare adatom. On a flat face a lone one usually lies well above the solid, so the last ligand may leave more easily at a real step or island. A metal atom can also do so with one of the face's O, as at a kink, and in a further run with one halogen. Either can give etching, which may or may not be real. Where DFT's layers of a compound film's own elements, or of Al or Zn, gather into islands, atoms also pass straight between those and the solids, which can speed etching as well as growth, though a step's values are a lone adatom's. Other atoms first have to leave theirs.", "simulation": "Our own mean-field rate equations, with 15 sites a nm² and nothing fitted to measurements, ran from the clean face for up to 100 cycles. Residues can go on building up for thousands, so even a growth that isn't marked as still changing may later fall, or stop. By-products never return, one with a metal, Si or B but no C or H leaves no faster than its vapour pressure in that functional allows (where it isn't also a reactant, and the calculated solids and 100 Pa of O2 can make it up; RPBE's is often many powers of ten above the others', and can give false etching), and the face keeps its structure. In a cycle, residues stay on top and block the face, and a solid that their chemical potentials favour is only noted. The precursor was also run by itself, on the steps that all its cycles on this face share, and once more with its metal's carbides, nitrides, oxides and phosphides free to grow and one atomic layer of the film within reach. Any carbon of its own can also become graphite, with no barrier, in a third such run, and in no other. In those three its own O, and its N except on a nitride, are crowded as its other fragments are. No other solid has a surface of its own, so the model can miss the growth of an oxide that ends a real window. The cycles ended sooner only where they repeated exactly, or were very slow to integrate. Any others are marked as still changing if their deposit varied by over 5% plus 0.005 atoms a nm² in the last 30, unless they swing. A swing's mean can depend on the time steps. Bare foreign adatoms that are under 1e-20 a site name no solid, unless the face also holds islands of them, or bare carbon chains.", "crowding": "A fragment's binding weakens as in DFT's layers of it, or of one with the same two or more atoms other than H, and steeply beyond the densest, which a small cell can make too sharp for a large ligand. Any other, and NH3, is raised by the layer's spreading pressure times its van der Waals footprint, and if it's volatile by at most its binding. Any attraction in DFT's layers is left out, unless single atoms gather into islands. A gas with a calculated vapour pressure counts as volatile above 1e-4 Pa, a sharp switch that can itself start or stop the growth. Only this cycle's own layers lend their curves, so another cycle on this face may crowd the same fragment differently. A molecule that may lie on top of the layer takes almost no room, so one that evaporates slowly can pile up past a layer. A metal complex's saddle is raised as its reactants are, and any other by the mean of its two sides. There are no hydrogen bonds between unlike species, so NH3 and H2O are hindered too much. In 5678 of our rev-vdW-DF2 calculations of a fragment or a saddle in a layer of another, made after this rule was chosen, the mean rise was 0.52 eV, and 0.80 eV by this rule, whose mean error was 0.50 eV (77% of the rises' mean size). 40% of those layers were of O, CO, Cl or F, and 75% on pure metals. A full layer can jam, since a step's products need their whole size in it, which can give a false lack of growth. Growth can be very sensitive to those sizes: making one residue 7% smaller cut one cycle's a hundredfold, and giving fragments that differ only in H their own sizes, in place of one, moved some onsets by over 200 K, in several functionals alike. The model also assumes that H crowds only H, that bare metal atoms crowd only each other, that a co-reactant's own O, N, halogen, Si, B, Al or Zn species crowd only each other (but for O beside a halide or oxide precursor), and that all the rest crowd each other. In DFT's layers those groups do crowd each other. The assumption stands in for a real layer's defects and for reactions on top of it, so the groups' amounts can add up to more than a real face holds. One further run has a single group. Where a layer was calculated in two cells, and its lone fragment binds more strongly in the wider one than in the narrower, that gain is left out, as is any smaller repulsion."}, "checks_against_measurements": ["This model missed our pass mark against published processes (70% of each outcome right, and temperatures within 50 K, better than guessing their median and 75% in order). So did an earlier version, whose cases guided its changes. It ran at its own doses, on flat faces, and is fitted to no case, but wasn't built blind to any. Growth counted, self-limited or not, at any temperature that the paper tried, unless one foreign solid stayed favoured. The figures are rev-vdW-DF2's. Its new cases are too few for a pass. Of 6 processes that grew the metal, it grew it in 3, but all of those are just old cases with one more dose. In 6 that grew an oxide or a nitride, it grew no metal, but nothing else either. For 7 precursors, its temperatures of decomposition were a mean 219 K from the published ones (42% of the absolute temperature; +162 K with its sign), or 120 K (23%; +40 K) if their carbon can become graphite, against 85 K for guessing their median. Many of the published ones are only upper bounds, and one is disputed. On the old cases, which are no test of the changes, it grew the metal in 19 of the 24 that did (RPBE in 4, and rev-vdW-DF2 in 2 if every adsorbate crowds every other), and wrongly in 3 of the 11 that didn't. It was off by 78 K (16%; +58 K) in 18 lowest reported temperatures of growth, against 47 K for guessing, and by 267 K (50%; +255 K) in 8 of decomposition, or 126 K (24%; +37 K) with graphite, against 86 K. Temperatures outside 50 to 650 °C count as those ends, and without graphite 9 of the 15 precursors didn't decompose below 650 °C. Most of the processes that grew the metal burn the ligands of Ru, Rh or Ir, and none confirms the model's growth from a chloride, or of a silicide or an aluminide.", "The model also missed our pass mark on published processes for Co, Cu, Ni, Pt, W and four nitrides, with no silicide or aluminide among them. They were listed beforehand, but the model was then changed after runs on closely related cycles, and a few weren't calculated. In rev-vdW-DF2 it grew the metal in 13 of 15 that did (7 if every adsorbate crowds every other, and 4 in RPBE), though two of those were only a Cu precursor's own decomposition. The count stayed at 13 until more of nitrogen's steps were added, which made it 14, but that came after these results had been seen, so the gain is no test. It grew the metal in just 2 of 12 more that had been set aside as poorer tests. It grew a conducting nitride in 2 of 10 that did, and only from 450 °C. Of 28 that gave an oxide, another nitride or nothing, it wrongly grew the conductor in 11 (4 with that crowding), and nothing in 14. With O₂ or O₃ as the only co-reactant, all 12 processes of Co, Cu, Ni and W really gave oxides, but it gave the metal in 7. It was off by a mean 122 K (23% of the absolute temperature; +89 K with its sign) in 11 lowest reported temperatures of growth, most of all on the nitrides, against 79 K for guessing their median. In 11 temperatures of decomposition, many only bounds and none on Cu or Ni, it was off by 264 K (51%; +264 K), or 135 K (26%; +84 K) with graphite, against 66 K. Those figures count as 650 °C the 2 that didn't grow below that, and the 7 that didn't decompose (1 with graphite).", "Against the tabulated enthalpies of 26 whole reactions of 12 precursors (halides, carbonyls and RuO₄), for each molecule of precursor, the mean absolute error was 1.57 eV (47% of the mean size) in rev-vdW-DF2, 1.59 (47%) in r²SCAN+rVV10, 1.94 (57%) in optB88-vdW and 1.76 (52%) in RPBE. Every one was too far uphill in every method, so the methods' spread doesn't show this error. VASP repeated three of them in all but RPBE, and was a further 0.05 to 0.36 eV uphill (2% to 13% of the error). In rev-vdW-DF2, 93 differences between them of over 0.3 eV (5.1 on average) were 15% off, and 95% had the right sign. So rev-vdW-DF2 missed our pass mark (0.5 eV and 15%). For 3 that burn two precursors' ligands, the mean absolute error was 5.53 eV (8.9% of the mean size) in rev-vdW-DF2, 4.46 (7.1%) in r²SCAN+rVV10, 5.67 (9.1%) in optB88-vdW and 4.88 (7.8%) in RPBE. So rev-vdW-DF2 missed our pass mark (the same).", "Against 15 barriers of small molecules on Ru, Rh, Ir and NiAl, derived from measurements (three are those of functionals that match molecular beams, one of them RPBE), the mean absolute error was 0.41 eV (46% of the mean size) in rev-vdW-DF2, 0.50 (55%) in r²SCAN+rVV10, 0.35 (39%) in optB88-vdW and 0.16 (18%) in RPBE. On average rev-vdW-DF2 put the 7 from the gas 0.56 eV (77%) too low, the 5 splittings on the surface 0.29 eV (31%) too low and the 3 recombinations 0.28 eV (22%) too high. In rev-vdW-DF2, 29 differences between them of over 0.2 eV (0.87 on average) were 58% off, and 86% had the right sign. So rev-vdW-DF2 missed our pass mark (0.2 eV and 25%, with differences under 50% off and 85% right in sign). RPBE met it. Trends between faces are barely tested. No measured case had a halogen, a precursor or a large ligand, or was on Mo or a silicide.", "Against 9 binding energies of H, O and small molecules on Ru, Rh and Ir, derived from measurements, the mean absolute error was 0.33 eV (29% of the mean size) in rev-vdW-DF2, 0.49 (43%) in r²SCAN+rVV10, 0.33 (29%) in optB88-vdW and 0.29 (25%) in RPBE. In rev-vdW-DF2, all of them were too strong. RPBE's error is mostly that of NH₃ and two alkanes, which it binds too weakly or not at all. In rev-vdW-DF2, 7 differences between them of over 0.2 eV (0.61 on average) were 25% off, and 100% had the right sign. So rev-vdW-DF2 missed our pass mark (0.2 eV and 25%, with differences under 50% off and 85% right in sign). Trends between faces are barely tested. No measured case had a halogen, a precursor or a large ligand, or was on Mo or a compound."], "this_network": {"fragments": 80, "steps": {"with a saddle": 110, "with no saddle on their lowest proposed path": 1, "with an estimated top": 2}, "layers": 13}, "how_steps_are_given": "Each functional's list is the reaction energy and the barrier (electronic, in eV), and log10 of the rate constant per second at 200, 300 and 400 °C. All are for the bare face, and count from reactants that lie apart, so crowding changes them. A rate is the constant times each reactant's coverage, and a landing's is for one site at its dose's pressure. The bonds and the prefactor are rev-vdW-DF2's, and the prefactor goes with the electronic barrier at 300 °C. The lists of fastest steps rank only scissions, chosen transfers and desorption, and not additions or most other reverse steps, which may be faster.", "cycle": {"simulation": "rev-vdW-DF2's at 325 °C", "outcome": "self-limited growth", "its last cycle's balance for each Rh atom, to two figures, without traces but with side reactions, which an endless supply of gas can make huge": "Rh(C2H4)2Cp(g) + 16 H2O(g) → Rh(s) + 0.24 C2H4(g) + 8 CO2(g) + 0.42 CO(g) + 22 H2(g)", "route": "One closed route along that cycle's net flows, for one unit of Rh. Others run beside it, so its net reaction needn't be the balance.", "net": {"reaction": "Rh(C2H4)2Cp(g) + 18 H2O(g) → Rh(s) + 9 CO2(g) + 49/2 H2(g)", "electronic energy, and free energy at 200, 300 and 400 °C with each gas at 1 bar, in eV": {"rev-vdW-DF2": [7.45, -4.06, -5.58, -7.15], "r²SCAN+rVV10": [9.41, -2.11, -3.62, -5.2], "optB88-vdW": [6.49, -5.03, -6.54, -8.12], "RPBE": [6.81, -4.7, -6.21, -7.79]}, "agreement": "The functionals agree on the sign at 300 °C, where they differ by up to 2.92 eV, or 53% of its mean size.", "by_other_methods": {"about": "Enthalpy at 298 K, partly from measurement. The gases and the solid's free atoms are in each method, in Gaussians, with rev-vdW-DF2's vibrations. The atoms condense by their elements' measured enthalpies of sublimation (CRC Handbook, 2000), and a compound forms from its elements in rev-vdW-DF2. It has no spin–orbit coupling, whose lowering of a heavy atom would put deposition further downhill. No rate or simulation uses it. Against the tabulated enthalpies of 12 reductions of gaseous halides and oxides by H₂, the mean absolute error was 0.46 eV (20% of the mean size) in ωB97M-V, 0.55 (23%) in ωB97M(2) and 0.35 (15%) in CCSD(T). So ωB97M-V missed our pass mark (0.5 eV and 15%). On the 26 reactions by which the slabs' methods were checked, the mean absolute error was 0.72 eV (21% of the mean size) in ωB97M-V, 0.85 (25%) in ωB97M(2) and 0.32 (9.4%) in CCSD(T). On the 3 that burn ligands, the mean absolute error was 1.68 eV (2.7% of the mean size) in ωB97M-V, 1.68 (2.7%) in ωB97M(2) and 0.32 (2.1%) in CCSD(T) (on the 1 that gave a value). No scored case had Rh or Ir.", "enthalpy_at_25_°C_eV": {"CCSD(T)": 6.69, "ωB97M-V": 6.25, "ωB97M(2)": 6.2}}}, "doses": [{"dose": "Rh(C2H4)2Cp", "sum": "Rh(C2H4)2Cp(g) → Rh(s) + CHCCHC* + 9/2 H2(g) + 2 CHC* + C*", "steps": [{"step": "Rh(C2H4)2Cp(g) → Rh(C2H4)2(Cp)*", "rev-vdW-DF2": [-3.41, 0.0, 3.7, 3.7, 3.7], "r²SCAN+rVV10": [-4.07, 0.0, 3.7, 3.7, 3.7], "optB88-vdW": [-3.25, 0.0, 3.7, 3.7, 3.7], "RPBE": [-0.74, 0.0, 3.7, 3.7, 3.7]}, {"step": "Rh(C2H4)2(Cp)* → Rh(C2H4)(Cp)* + C2H4*", "rev-vdW-DF2": [-0.97, 0.03, 12.9, 12.9, 12.8], "r²SCAN+rVV10": [-1.02, 0.01, 13.0, 13.0, 12.9], "optB88-vdW": [-0.99, 0.03, 12.9, 12.8, 12.8], "RPBE": [-0.92, 0.23, 10.8, 11.1, 11.3], "bonds_at_the_saddle": "Rh–C 2.72 Å", "log10_prefactor": 13.1}, {"step": "Rh(C2H4)(Cp)* → Rh(Cp)* + C2H4*", "rev-vdW-DF2": [0.23, 0.64, 6.0, 7.2, 8.0], "r²SCAN+rVV10": [0.38, 0.7, 5.3, 6.6, 7.5], "optB88-vdW": [0.1, 0.6, 6.4, 7.5, 8.3], "RPBE": [-0.54, 0.61, 6.3, 7.5, 8.3], "bonds_at_the_saddle": "Rh–C 3.10 Å", "log10_prefactor": 12.8}, {"step": "Rh(Cp)* → Rh* + (Cp)*", "rev-vdW-DF2": [-0.43, 0.63, 5.9, 6.9, 7.6], "r²SCAN+rVV10": [-0.52, 0.53, 6.9, 7.7, 8.3], "optB88-vdW": [-0.39, 0.69, 5.3, 6.4, 7.2], "RPBE": [0.15, 1.29, -1.1, 1.1, 2.7], "bonds_at_the_saddle": "Rh–C 3.10 Å", "log10_prefactor": 12.4}, {"step": "(Cp)* → CHCHCHCHCH*", "rev-vdW-DF2": [0.54, 1.02, 2.1, 3.9, 5.2], "r²SCAN+rVV10": [0.43, 1.01, 2.1, 3.9, 5.2], "optB88-vdW": [0.61, 1.06, 1.7, 3.6, 4.9], "RPBE": [0.67, 1.07, 1.6, 3.5, 4.8], "bonds_at_the_saddle": "C–C 2.03 Å", "log10_prefactor": 12.8}, {"step": "CHCHCHCHCH* → CHCHCCHCH* + H*", "rev-vdW-DF2": [-0.42, 0.14, 12.4, 12.6, 12.7], "r²SCAN+rVV10": [-0.47, 0.14, 12.5, 12.6, 12.7], "optB88-vdW": [-0.42, 0.17, 12.1, 12.3, 12.5], "RPBE": [-0.39, 0.18, 12.0, 12.2, 12.4], "bonds_at_the_saddle": "C–H 1.53 Å", "log10_prefactor": 13.8}, {"step": "CHCHCCHCH* → CHCHCCHC* + H*", "rev-vdW-DF2": [0.38, 0.99, 3.9, 5.5, 6.7], "r²SCAN+rVV10": [0.3, 0.96, 4.2, 5.8, 6.9], "optB88-vdW": [0.46, 1.07, 3.0, 4.8, 6.1], "RPBE": [0.43, 1.03, 3.4, 5.2, 6.4], "bonds_at_the_saddle": "C–H 1.59 Å", "log10_prefactor": 14.2}, {"step": "CHCHCCHC* → CHCCHC* + CH*", "rev-vdW-DF2": [-0.61, 0.96, 4.0, 5.7, 6.8], "r²SCAN+rVV10": [-0.67, 1.0, 3.6, 5.3, 6.5], "optB88-vdW": [-0.46, 1.14, 2.1, 4.1, 5.5], "RPBE": [-0.57, 1.03, 3.3, 5.1, 6.3], "bonds_at_the_saddle": "C–C 1.71 Å", "log10_prefactor": 14.1}, {"step": "C2H4* → CH2CH* + H*", "times": "2", "rev-vdW-DF2": [-0.2, 0.38, 10.0, 10.4, 10.7], "r²SCAN+rVV10": [-0.32, 0.3, 10.9, 11.2, 11.4], "optB88-vdW": [-0.06, 0.52, 8.5, 9.2, 9.7], "RPBE": [0.02, 0.57, 8.0, 8.8, 9.3], "bonds_at_the_saddle": "C–H 1.56 Å", "log10_prefactor": 13.8}, {"step": "CH2CH* → C2H2* + H*", "times": "2", "rev-vdW-DF2": [-0.6, 0.1, 12.7, 12.8, 12.9], "r²SCAN+rVV10": [-0.66, 0.09, 12.8, 12.9, 12.9], "optB88-vdW": [-0.59, 0.12, 12.4, 12.6, 12.7], "RPBE": [-0.56, 0.12, 12.5, 12.6, 12.7], "bonds_at_the_saddle": "C–H 1.51 Å", "log10_prefactor": 13.6}, {"step": "C2H2* → CHC* + H*", "times": "2", "rev-vdW-DF2": [0.09, 0.79, 6.3, 7.5, 8.4], "r²SCAN+rVV10": [-0.01, 0.75, 6.7, 7.9, 8.7], "optB88-vdW": [0.17, 0.86, 5.4, 6.9, 7.9], "RPBE": [0.16, 0.84, 5.7, 7.1, 8.1], "bonds_at_the_saddle": "C–H 1.54 Å", "log10_prefactor": 14.5}, {"step": "CH* → C* + H*", "rev-vdW-DF2": [-0.2, 0.64, 7.6, 8.6, 9.3], "r²SCAN+rVV10": [-0.31, 0.61, 8.0, 9.0, 9.6], "optB88-vdW": [-0.14, 0.74, 6.7, 7.8, 8.7], "RPBE": [-0.11, 0.73, 6.7, 7.9, 8.7], "bonds_at_the_saddle": "C–H 1.39 Å", "log10_prefactor": 14.3}, {"step": "2 H* → H2*, with no saddle by assumption", "times": "9/2", "note": "Many starts of H2* fell apart as they relaxed on the learned potential PET-MAD, so the simulation lets it split and rejoin with no saddle, beside any path that has one. DFT didn't test that.", "reaction_energy_eV": {"rev-vdW-DF2": 0.99, "r²SCAN+rVV10": 1.2, "optB88-vdW": 0.89, "RPBE": 0.8}}, {"step": "H2* → H2(g)", "times": "9/2", "rev-vdW-DF2": [0.05, 0.05, 11.3, 11.2, 11.2], "r²SCAN+rVV10": [0.08, 0.08, 11.0, 11.0, 11.0], "optB88-vdW": [0.07, 0.07, 11.1, 11.1, 11.1], "RPBE": [-0.05, 0.0, 12.4, 12.1, 11.9], "log10_prefactor": 11.7}, {"step": "Rh* → Rh(s)", "reaction_energy_eV": {"rev-vdW-DF2": -0.83, "r²SCAN+rVV10": -0.84, "optB88-vdW": -0.76, "RPBE": -0.67}}]}, {"dose": "H2O", "sum": "CHCCHC* + 18 H2O(g) + 2 CHC* + C* → 9 CO2(g) + 20 H2(g)", "steps": [{"step": "CHCCHC* → CHCCH* + C*", "rev-vdW-DF2": [-0.34, 0.83, 4.8, 6.3, 7.3], "r²SCAN+rVV10": [-0.46, 0.79, 5.1, 6.6, 7.6], "optB88-vdW": [-0.3, 0.9, 4.0, 5.6, 6.8], "RPBE": [-0.29, 0.9, 4.0, 5.6, 6.8], "bonds_at_the_saddle": "C–C 1.89 Å", "log10_prefactor": 13.5}, {"step": "CHCCH* → CHC* + CH*", "rev-vdW-DF2": [-0.73, 0.86, 4.3, 5.8, 6.9], "r²SCAN+rVV10": [-0.85, 0.86, 4.3, 5.8, 6.9], "optB88-vdW": [-0.63, 0.95, 3.4, 5.1, 6.3], "RPBE": [-0.68, 0.93, 3.6, 5.2, 6.4], "bonds_at_the_saddle": "C–C 1.79 Å", "log10_prefactor": 13.4}, {"step": "H2O(g) → H2O*", "times": "18", "rev-vdW-DF2": [-0.52, 0.0, 5.3, 5.2, 5.2], "r²SCAN+rVV10": [-0.65, 0.0, 5.3, 5.2, 5.2], "optB88-vdW": [-0.53, 0.0, 5.3, 5.2, 5.2], "RPBE": [-0.12, 0.0, 4.3, 4.3, 4.4]}, {"step": "CHC* → CH* + C*", "times": "3", "rev-vdW-DF2": [-0.84, 1.13, 1.2, 3.2, 4.6], "r²SCAN+rVV10": [-0.97, 1.11, 1.4, 3.4, 4.8], "optB88-vdW": [-0.72, 1.21, 0.3, 2.5, 4.0], "RPBE": [-0.74, 1.21, 0.4, 2.5, 4.1], "bonds_at_the_saddle": "C–C 1.92 Å", "log10_prefactor": 13.1}, {"step": "CH* → C* + H*", "times": "4", "values": "as above"}, {"step": "2 H* → H2*, with no saddle by assumption", "times": "20", "values": "as above"}, {"step": "H2* → H2(g)", "times": "20", "values": "as above"}, {"step": "CO2* → CO2(g)", "times": "9", "rev-vdW-DF2": [0.43, 0.43, 11.8, 12.6, 13.1], "r²SCAN+rVV10": [0.75, 0.75, 8.4, 9.8, 10.7], "optB88-vdW": [0.4, 0.4, 12.2, 12.9, 13.1], "RPBE": [-0.47, 0.0, 13.0, 13.1, 13.1], "log10_prefactor": 16.4}, {"step": "H2O* + O* → 2 OH*", "times": "18", "rev-vdW-DF2": [-0.34, 0.0, 11.4, 11.2, 11.1], "r²SCAN+rVV10": [-0.41, 0.0, 11.3, 11.2, 11.0], "optB88-vdW": [-0.37, 0.0, 11.6, 11.4, 11.2], "RPBE": [-0.29, 0.0, 10.9, 10.8, 10.7], "bonds_at_the_saddle": "O–H 1.03 Å, H–O 1.56 Å", "log10_prefactor": 11.2}, {"step": "OH* → H* + O*", "times": "36", "rev-vdW-DF2": [0.03, 0.86, 5.6, 6.9, 7.8], "r²SCAN+rVV10": [-0.03, 0.95, 4.7, 6.1, 7.2], "optB88-vdW": [0.06, 0.92, 5.0, 6.4, 7.4], "RPBE": [0.17, 0.95, 4.6, 6.1, 7.1], "bonds_at_the_saddle": "O–H 1.44 Å", "log10_prefactor": 14.5}, {"step": "C* + O* → CO*", "times": "9", "rev-vdW-DF2": [-0.24, 1.76, -6.1, -2.8, -0.5], "r²SCAN+rVV10": [-0.05, 1.95, -8.1, -4.5, -2.0], "optB88-vdW": [-0.37, 1.76, -6.1, -2.8, -0.5], "RPBE": [-0.64, 1.67, -5.1, -2.0, 0.2], "bonds_at_the_saddle": "C–O 1.87 Å", "log10_prefactor": 12.6}, {"step": "CO* + O* → CO2*", "times": "9", "rev-vdW-DF2": [0.68, 0.94, 2.1, 3.9, 5.1], "r²SCAN+rVV10": [0.67, 1.07, 0.8, 2.8, 4.1], "optB88-vdW": [0.71, 0.95, 2.0, 3.8, 5.0], "RPBE": [0.76, 0.96, 2.0, 3.7, 5.0], "bonds_at_the_saddle": "O–C 1.75 Å", "log10_prefactor": 12.1}]}]}, "competing_reactions": {"fastest_steps_of_each_reactant_and_ligand": {"Rh(C2H4)2(Cp)*": [{"step": "Rh(C2H4)2(Cp)* → Rh(C2H4)(Cp)* + C2H4*", "values": "as above"}, {"step": "Rh(C2H4)2(Cp)* → Rh(C2H4)2* + (Cp)*", "rev-vdW-DF2": [-1.25, 0.21, 10.4, 10.8, 11.1], "r²SCAN+rVV10": [-1.26, 0.25, 10.0, 10.5, 10.9], "optB88-vdW": [-1.31, 0.12, 11.4, 11.6, 11.8], "RPBE": [-1.47, 0.06, 12.0, 12.1, 12.2], "bonds_at_the_saddle": "Rh–C 2.81 Å", "log10_prefactor": 12.7}, {"step": "Rh(C2H4)2(Cp)* → Rh(cyclo[CCHCHCHCH])(C2H4)2* + H*", "rev-vdW-DF2": [-0.63, 0.44, 9.4, 9.9, 10.3], "r²SCAN+rVV10": [-0.61, 0.38, 10.0, 10.4, 10.7], "optB88-vdW": [-0.64, 0.54, 8.4, 9.1, 9.6], "RPBE": [-0.64, 0.64, 7.3, 8.1, 8.8], "bonds_at_the_saddle": "C–H 1.54 Å", "log10_prefactor": 13.8}, {"step": "Rh(C2H4)2(Cp)* → Rh(C2H4)2Cp(g)", "rev-vdW-DF2": [3.41, 3.41, -19.1, -12.6, -8.1], "r²SCAN+rVV10": [4.07, 4.07, -26.1, -18.4, -13.0], "optB88-vdW": [3.25, 3.25, -17.3, -11.2, -6.9], "RPBE": [0.74, 0.74, 9.3, 10.8, 11.9], "log10_prefactor": 17.4}], "H2O*": [{"step": "H2O* + O* → 2 OH*", "values": "as above"}, {"step": "H2O* → H2O(g)", "rev-vdW-DF2": [0.52, 0.52, 9.7, 10.5, 11.0], "r²SCAN+rVV10": [0.65, 0.65, 8.3, 9.3, 10.0], "optB88-vdW": [0.53, 0.53, 9.6, 10.4, 10.9], "RPBE": [0.12, 0.12, 13.0, 13.1, 13.1], "log10_prefactor": 15.0}, {"step": "H2O* → OH* + H*", "rev-vdW-DF2": [-0.31, 0.62, 7.2, 7.9, 8.5], "r²SCAN+rVV10": [-0.44, 0.6, 7.4, 8.2, 8.7], "optB88-vdW": [-0.31, 0.66, 6.7, 7.6, 8.2], "RPBE": [-0.12, 0.86, 4.6, 5.8, 6.7], "bonds_at_the_saddle": "O–H 1.33 Å", "log10_prefactor": 13.4}], "C2H4*": [{"step": "C2H4* → CH2CH* + H*", "values": "as above"}, {"step": "C2H4* → C2H4(g)", "rev-vdW-DF2": [1.43, 1.43, 1.3, 3.9, 5.6], "r²SCAN+rVV10": [1.67, 1.67, -1.2, 1.8, 3.9], "optB88-vdW": [1.4, 1.4, 1.7, 4.2, 5.9], "RPBE": [0.66, 0.66, 9.5, 10.6, 11.4], "log10_prefactor": 16.5}, {"step": "C2H4* → 2 CH2*", "rev-vdW-DF2": [0.19, 1.16, 1.0, 3.0, 4.4], "r²SCAN+rVV10": [-0.02, 1.15, 1.1, 3.1, 4.5], "optB88-vdW": [0.45, 1.23, 0.2, 2.4, 3.9], "RPBE": [0.47, 1.29, -0.3, 1.9, 3.5], "bonds_at_the_saddle": "C–C 2.04 Å", "log10_prefactor": 13.2}], "(Cp)*": [{"step": "(Cp)* → CHCHCHCHCH*", "values": "as above"}, {"step": "(Cp)* → cyclo[CCHCHCHCH]* + H*", "rev-vdW-DF2": [0.83, 1.32, 0.3, 2.5, 4.1], "r²SCAN+rVV10": [0.79, 1.3, 0.5, 2.7, 4.2], "optB88-vdW": [0.85, 1.41, -0.7, 1.7, 3.4], "RPBE": [0.87, 1.39, -0.4, 1.9, 3.6], "bonds_at_the_saddle": "C–H 1.68 Å", "log10_prefactor": 14.1}]}, "the_precursor_alone": {"about": "One dose and purge of the precursor on the clean face at 400 °C, in rev-vdW-DF2's simulation.", "gases_given_off_less_taken_up_per_nm2": {"H2(g)": 8.3, "Rh(C2H4)2Cp(g)": -1.8, "C2H4(g)": 0.83, "CpH(g)": 0.015}, "left_on_each_nm2": {"C*": 7.5, "CCHCHC*": 1.4, "CHCCHC*": 0.41}, "one_of_its_routes": "Rh(C2H4)2Cp(g) → Rh(s) + CHCCHC* + 2 C2H4(g) + 3/2 H2(g) + C*", "steps": [{"step": "Rh(C2H4)2Cp(g) → Rh(C2H4)2(Cp)*", "values": "as above"}, {"step": "Rh(C2H4)2(Cp)* → Rh(C2H4)(Cp)* + C2H4*", "values": "as above"}, {"step": "Rh(C2H4)(Cp)* → Rh(Cp)* + C2H4*", "values": "as above"}, {"step": "Rh(Cp)* → Rh* + (Cp)*", "values": "as above"}, {"step": "(Cp)* → CHCHCHCHCH*", "values": "as above"}, {"step": "CHCHCHCHCH* → CHCHCCHCH* + H*", "values": "as above"}, {"step": "CHCHCCHCH* → CHCHCCHC* + H*", "values": "as above"}, {"step": "CHCHCCHC* → CHCCHC* + CH*", "values": "as above"}, {"step": "C2H4* → C2H4(g)", "times": "2", "values": "as above"}, {"step": "CH* → C* + H*", "values": "as above"}, {"step": "2 H* → H2*, with no saddle by assumption", "times": "3/2", "values": "as above"}, {"step": "H2* → H2(g)", "times": "3/2", "values": "as above"}, {"step": "Rh* → Rh(s)", "values": "as above"}]}, "by_thermodynamics": {"about": "Each reactant's most favourable overall reaction by itself or with the film, whatever its rate, among the calculated solids and this network's gases, by rev-vdW-DF2's free energy at 300 °C.", "Rh(C2H4)2Cp": {"reaction": "Rh(C2H4)2Cp(g) → Rh(s) + 23/4 C(s) + 13/4 CH4(g)", "electronic energy, and free energy at 200, 300 and 400 °C with each gas at 1 bar, in eV": {"rev-vdW-DF2": [-4.73, -6.01, -6.25, -6.48], "r²SCAN+rVV10": [-4.85, -6.12, -6.36, -6.59], "optB88-vdW": [-4.82, -6.1, -6.34, -6.57], "RPBE": [-3.99, -5.27, -5.51, -5.74]}, "agreement": "The functionals agree on the sign at 300 °C, where they differ by up to 0.85 eV, or 14% of its mean size."}, "H2O": "none"}, "decomposition_in_the_gas": {"method": "Single points in Gaussian bases in our DFT code, on PBE0-D3(BJ) structures, for the single steps that a search with the learned potential OrbMol-v2 found likeliest. Saddles have transition-state theory's rates, and bonds that break without one a ceiling, from rejoining at every collision. The rates are for 10 Pa of the vapour in 100 Pa of N2, and are forward ones alone, so less is lost where the products rejoin. Surfaces, chains and routes of several steps aren't counted, and can be far faster. Against 5 measured rates of silanes' and aluminium alkyls' eliminations at high pressure, the rates were off by a mean factor of 18.1 in ωB97M-V, 19.8 in PBE0-D3(BJ) and 86.0 in r²SCAN-D4. As free-energy barriers, in ωB97M-V, 8 differences between them of over 0.2 eV (0.68 on average) were 29% off, and 100% had the right sign. So ωB97M-V missed our pass mark (tenfold, with differences under 50% off and 85% right in sign). No transition metal's rate was checked, nor the slowing at low pressure. These rates aren't in the simulation.", "Rh(C2H4)2Cp": {"fastest_at_400_°C": "Rh(C2H4)2Cp → Rh(C2H4)Cp + C2H4", "log10 of a ceiling on the calculated channels' forward rate per second at 200, 300 and 400 °C": {"ωB97M-V": [0.8, 3.8, 5.6], "PBE0-D3(BJ)": [-0.7, 2.6, 4.8], "r²SCAN-D4": [-1.7, 1.7, 4.1], "ωB97M(2)": [-1.8, 1.7, 4.1], "CCSD(T)": [-0.9, 2.4, 4.7]}}, "H2O": {"fastest_at_400_°C": "H2O → OH + H", "log10 of a ceiling on the calculated channels' forward rate per second at 200, 300 and 400 °C": {"ωB97M-V": [-45.4, -36.0, -29.4], "PBE0-D3(BJ)": [-44.1, -35.0, -28.5], "r²SCAN-D4": [-44.1, -34.9, -28.5], "ωB97M(2)": [-45.7, -36.3, -29.6], "CCSD(T)": [-45.7, -36.3, -29.6]}}}}, "simulated_growth": {"about": "Simulated every 25 °C. Growth is the metal's atoms a nm² in the last cycle, and counts from 0.15. It's unlimited, as in chemical vapour deposition, if it's over 30 or if a dose of the precursor by itself still deposits over a quarter as much after 200 to 1,900 s of it, on the shared steps, which lack any traps or routes that this cycle's add. That deposit may then still be changing, by tenfold or more. What one reactant deposits otherwise is named at about that share, and etching is a net loss of the metal. Such rates assume an endless supply of gas. Self-limited growth needn't be saturated, since the cycle may clear the residues that stop a reactant by itself. A window is where growth is self-limited, the metal's share of the deposit is within 9 at.% of the film's, the precursor doesn't go on depositing with its residues, and no foreign solid is named. One is named only if it's favoured at the end of every dose (in unlimited growth, of the precursor's), among the elements and the incomplete set of compounds, nearly all binary, that were calculated. The face also has to hold over one atom a nm² of each of its foreign elements, even if only in whole ligands, so a solid may be favoured within a window too. Of several, the one that gains most for each of its atoms is named, though another may be more stable. All four functionals put every checked deposition from a halide, a carbonyl or RuO4 too far uphill, by about half of its enthalpy's mean size, so a lack of growth, or etching, may be false even where they agree.", "doubt": "As the precursor lands, a ligand already lets go of much of its hold on the metal, so its binding includes that, and its first barriers aren't those of the whole molecule. Whether a search finds such a form is partly chance, and can make similar precursors' binding differ by over 2 eV. The precursor's carbon has no sink in the model's main runs, so any that stays shuts the face, and limits the growth by assumption. A lack of deposition by the precursor alone, or a window's upper end, is therefore no sign that it's stable. In the other limit, if its carbon can also become graphite with no barrier, which may be too easy, the precursor alone first goes on depositing at 225 °C in rev-vdW-DF2. Only bare C atoms and chains become graphite, so any other fragments can jam the face, and delay that by over 100 K. Near or below the simulated amounts of O*, DFT's layers rebuild the face or react, so their saturation is unsure, and a real face may go on reacting. Whether rev-vdW-DF2 has a window rests on which adsorbates are assumed to crowd each other.", "rev-vdW-DF2": {"outcomes": {"50 to 175 °C": "no growth of Rh, with solid C favoured", "200 °C": "self-limited growth, with solid C favoured", "225 to 650 °C": "self-limited growth"}, "°C": [100, 150, 200, 250, 300, 350, 400], "Rh in a cycle": [0, 0.0059, 0.23, 1.5, 1.8, 2.1, 2.2], "Rh from the precursor alone, with no sink for its carbon": [0, 0, 0, 0, 0, 0, 0], "Rh from the precursor alone, if its residues can form solids, and its carbon graphite, with no barrier": [0, 0.025, 0.077, 7.5, 64, 42, 62], "still_changing_in_the_last_cycle": "200 °C", "C left in broken ligands by its first dose": [13, 15, 15, 15, 15, 15, 15], "at_175_°C_where_the_cycles_give_no_growth": {"left_on_each_nm2": {"O*": 7.8, "CHCCHC*": 3.9, "CCHCHC*": 0.22, "CHC*": 0.21}, "most_limiting_step": "C* + O* → CO*, in the dose and purge of H2O. Its barrier on the bare face is 1.76 eV. Made ten times faster both ways, it raises the growth a few cycles later from 0.01 to 0.055, the most of 24 tried that pile up no residue. Over the last 20 of 200 more cycles the mean growth is 0.1 with that haste, and 0.0094 without."}}, "r²SCAN+rVV10": {"outcomes": {"50 to 225 °C": "no growth of Rh, with solid C favoured", "250 to 650 °C": "self-limited growth"}, "°C": [100, 150, 200, 250, 300, 350, 400], "Rh in a cycle": [0, 0, 0.015, 0.49, 1.6, 1.8, 1.9], "Rh from the precursor alone, with no sink for its carbon": [0, 0, 0, 0, 0, 0, 0], "Rh from the precursor alone, if its residues can form solids, and its carbon graphite, with no barrier": [0, 0.026, 0.044, 0.22, 26, 51, 37], "C left in broken ligands by its first dose": [14, 16, 15, 15, 15, 15, 15], "at_225_°C_where_the_cycles_give_no_growth": {"left_on_each_nm2": {"O*": 7.6, "CHCCHC*": 1.9, "CHC*": 1.1, "CCHCHCHC*": 0.75}, "most_limiting_step": "C* + O* → CO*, in the dose and purge of H2O. Its barrier on the bare face is 1.95 eV. Made ten times faster both ways, it raises the growth a few cycles later from 0.094 to 0.43, the most of 25 tried that pile up no residue. Over the last 20 of 200 more cycles the mean growth is 0.28 with that haste, and 0.075 without."}}, "optB88-vdW": {"outcomes": {"50 to 175 °C": "no growth of Rh, with solid C favoured", "200 to 650 °C": "self-limited growth"}, "°C": [100, 150, 200, 250, 300, 350, 400], "Rh in a cycle": [0, 0.0082, 0.42, 1.7, 1.9, 2.3, 2.3], "Rh from the precursor alone, with no sink for its carbon": [0, 0, 0, 0, 0, 0, 0], "Rh from the precursor alone, if its residues can form solids, and its carbon graphite, with no barrier": [0, 0.033, 0.74, 7.7, 78, 190, 260], "C left in broken ligands by its first dose": [8.1, 16, 15, 15, 15, 16, 15], "at_175_°C_where_the_cycles_give_no_growth": {"left_on_each_nm2": {"O*": 7.7, "CHC*": 5.0, "CCHCHC*": 0.82, "C*": 0.52}, "most_limiting_step": "None was confirmed. Making C2* + O* → CCO* ten times faster both ways raises the growth a few cycles later from 0.12 to 0.23, the most of 28 tried that pile up no residue, but that gain fades. Over the last 20 of 200 more cycles the mean growth is 0.13 with that haste, and 0.1 without. No other step was followed so long."}}, "RPBE": {"outcomes": {"50 to 225 °C": "no growth of Rh, with solid C favoured", "250 to 275 °C": "self-limited growth, with solid C favoured", "300 to 650 °C": "self-limited growth"}, "°C": [100, 150, 200, 250, 300, 350, 400], "Rh in a cycle": [0, 0, 0.016, 0.23, 0.98, 1.8, 2.1], "Rh from the precursor alone, with no sink for its carbon": [0, 0, 0, 0, 0, 0, 0], "Rh from the precursor alone, if its residues can form solids, and its carbon graphite, with no barrier": [0.029, 0.0087, 0.52, 2.6, 2.1, 1.8, 1.6], "C left in broken ligands by its first dose": [3.6, 13, 11, 8.6, 7.3, 6.9, 6.9], "at_225_°C_where_the_cycles_give_no_growth": {"left_on_each_nm2": {"C*": 6.6, "O*": 5.1}, "most_limiting_step": "C* + O* → CO*, in the dose and purge of H2O. Its barrier on the bare face is 1.67 eV. Made ten times faster both ways, it raises the growth a few cycles later from 0.066 to 0.25, the most of 28 tried that pile up no residue. Over the last 20 of 200 more cycles the mean growth is 0.25 with that haste, and 0.066 without."}}, "rev-vdW-DF2, if every adsorbate crowds every other": {"50 to 550 °C": "no growth of Rh, with solid C favoured", "575 to 650 °C": "self-limited growth, with solid C favoured"}}, "one_simulated_cycle": {"about": "Cycle 5 of rev-vdW-DF2's simulation at 325 °C, on each nm². Only the largest amounts are given.", "doses": [{"dose": "Rh(C2H4)2Cp", "gases_given_off_less_taken_up": {"H2O(g)": 6.7, "H2(g)": 2.1, "Rh(C2H4)2Cp(g)": -1.9, "CO(g)": 0.79, "C2H4(g)": 0.46, "CO2(g)": 0.34, "CpH(g)": 0.055}, "left_after_its_purge": {"C*": 4.8, "CCHCHC*": 1.5, "CHCCHC*": 0.68, "CHC*": 0.62, "O*": 0.18}}, {"dose": "H2O", "gases_given_off_less_taken_up": {"H2(g)": 40, "H2O(g)": -38, "CO2(g)": 15, "CO(g)": 0.0098}, "left_after_its_purge": {"O*": 8.4}}]}, "simulated_window_up_to_400_°C": {"rev-vdW-DF2": "225 to 400 °C", "r²SCAN+rVV10": "250 to 400 °C", "optB88-vdW": "200 to 400 °C", "RPBE": "300 to 400 °C", "agreement": "All have one, and share 300 to 400 °C.", "rev-vdW-DF2, if every adsorbate crowds every other": "none", "what the precursor's own deposition leaves of each window if its carbon can also become graphite with no barrier": {"rev-vdW-DF2": "225 °C", "r²SCAN+rVV10": "none", "optB88-vdW": "none", "RPBE": "none"}, "caveat": "Within rev-vdW-DF2's window, a long dose of the precursor by itself favours solid C. It might go on decomposing on that solid, which the model can't show, so a real window may end far lower.", "solids_within_a_cycle": "At 325 °C rev-vdW-DF2 favours solid C after Rh(C2H4)2Cp, by 0.68 eV an atom. The model keeps such atoms on top, for another dose to remove, so a real film may be less pure, or that solid.", "self-limited growth, without the window's other conditions": {"rev-vdW-DF2": "200 to 400 °C", "r²SCAN+rVV10": "250 to 400 °C", "optB88-vdW": "200 to 400 °C", "RPBE": "250 to 400 °C"}}}